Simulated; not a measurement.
{"material": "amorphous Sn₆₇Ga₂₈Si₅ oxide", "family": "amorphous oxide semiconductors", "design": {"base": "Sn", "second": "Ga", "second_percent": 28, "third": "Si", "third_percent": 5, "fourth": null, "fourth_percent": 0}, "nominal_atomic_percent": {"Ga": 9.79, "O": 65.03, "Si": 1.75, "Sn": 23.43}, "method": "One cell of this glass, which learned potentials quenched from the melt and DFT then relaxed. One cell's values scatter about the glass's. Springs kept the hot anions from pairing. So fast a quench leaves more disorder than a real glass has, and the composition may really crystallise or unmix. VASP then calculated the cells in r²SCAN+rVV10 at one k-point, without spin. A cell counts as relaxed if no force is over 0.15 eV/Å. A learned potential proposes how the ions follow a strain or a field, and directions in which it slides are pinned. That can leave one cell's modulus a fifth too high. The moduli are Voigt's averages, an upper bound. Neighbours are counted within 1.32 times the cation's usual distance to its three nearest anions, and their means are over the cations. The mean bond length averages each kind of bond's median. The formation energy is from the elements' crystals and molecules, whose runs had their own cutoff and k-meshes, with no correction. The electrons' responses are plain r²SCAN's. The spectrum is of independent electrons on a finer mesh, with the empty bands raised by HSE06's shift. Tauc's line is fitted where α is 30,000 to 200,000 per cm, and no gap is given where it ends well below the cells' lowest transitions. The index is at 633 nm, from ε∞ in a finite field, with that spectrum's dispersion.", "check_against_measurements": {"summary": "Against measurements on dense films and bulk glasses of oxides and oxynitrides, this method's mean error, and its root-mean-square error in a change, were: density 1% low and 5% (45 cases); Young's modulus 18% low and 21% (29 cases); index 1% high and 3% (34 cases); dielectric constant κ 3% low and 37% (76 cases); Tauc gap 13% low and 23% (31 cases, and 1 with no value). Over amorphous materials of all sorts, they were 1% high and 2% for 50 bond lengths, and 1% high and 13% for 53 coordination numbers. No formation energy or thermal conductivity was compared.", "properties": {"density": {"bar": "met", "least_change_taken_as_resolved": "12%"}, "Young's modulus": {"bar": "missed, with an error in a change of 21% (23% among films), against a bar of 11% and 64% for predicting no change", "least_change_taken_as_resolved": "26%"}, "refractive index": {"bar": "missed, with an error in a change of 4.1% among films, against a bar of 3.5% and 19% for predicting no change", "least_change_taken_as_resolved": "7%"}, "dielectric constant κ": {"bar": "missed, with an error in a change of 37% (45% among films), against a bar of 15% and 90% for predicting no change", "least_change_taken_as_resolved": "57%"}, "mean bond length": {"bar": "missed, with an error in a change of 2.7% among films, against a bar of 2% and 22% for predicting no change", "least_change_taken_as_resolved": "4%"}, "mean coordination number": {"bar": "missed, with an error in a change of 13% (15% among films), against a bar of 10% and 69% for predicting no change", "least_change_taken_as_resolved": "17%"}}}, "atoms_in_the_cell": {"Ga": 10, "O": 67, "Si": 2, "Sn": 24}, "density_g_per_cm3": 5.851, "youngs_modulus_gpa": 108.225, "mean_coordination": 5.444, "mean_bond_length_angstrom": 2.011, "formation_energy_ev_per_atom": -1.828, "bulk_modulus_gpa": 93.674, "shear_modulus_gpa": 41.388, "failures": [], "structure_from_the_learned_potential": {"cubic_cell_side_angstrom": 11.021, "positions_angstrom": {"Ga": [[8.752, 8.099, 7.639], [9.934, 3.317, 0.144], [7.061, 10.665, 7.314], [1.84, 6.034, 2.275], [6.551, 8.12, 9.621], [1.353, 5.902, 6.65], [8.004, 5.379, 9.539], [10.008, 6.059, 1.355], [6.693, 10.523, 1.065], [11.017, 8.565, 2.316]], "O": [[2.145, 7.462, 7.291], [4.36, 3.512, 4.426], [10.505, 1.455, 0.18], [3.267, 1.82, 6.234], [0.263, 7.712, 9.641], [4.077, 1.791, 9.101], [8.668, 10.97, 8.136], [4.984, 7.31, 8.87], [6.202, 5.051, 2.228], [6.783, 2.701, 3.417], [8.962, 4.457, 4.289], [1.287, 2.44, 7.778], [5.217, 0.524, 4.129], [9.062, 0.958, 3.61], [8.361, 6.169, 2.211], [6.841, 4.814, 5.904], [2.758, 7.07, 10.361], [2.732, 4.699, 6.349], [9.362, 5.192, 10.714], [0.582, 2.627, 4.75], [6.791, 8.796, 0.381], [6.936, 0.792, 10.019], [3.179, 5.173, 1.211], [6.642, 6.282, 10.472], [7.299, 10.329, 2.911], [1.343, 9.07, 0.962], [10.884, 5.597, 5.579], [3.6, 9.128, 5.302], [2.651, 7.669, 2.645], [8.509, 11.016, 1.0], [1.341, 10.68, 9.51], [2.851, 9.865, 7.797], [9.837, 7.941, 0.898], [2.658, 0.533, 4.021], [9.088, 3.695, 7.009], [3.05, 4.737, 9.245], [10.184, 9.978, 10.324], [5.156, 10.364, 7.129], [9.388, 9.159, 3.28], [5.531, 0.958, 1.148], [4.935, 7.093, 5.937], [6.289, 7.787, 3.381], [10.055, 4.072, 2.018], [4.245, 5.905, 3.831], [4.265, 9.582, 10.369], [0.733, 5.926, 0.773], [1.795, 4.619, 3.476], [7.011, 8.806, 7.924], [8.45, 6.17, 7.902], [7.487, 10.273, 5.505], [8.431, 7.48, 5.705], [0.084, 6.802, 2.944], [9.255, 2.563, 9.392], [4.298, 9.576, 2.291], [0.394, 5.352, 8.142], [7.993, 3.042, 0.765], [10.417, 8.761, 7.187], [0.487, 3.77, 10.171], [4.986, 3.836, 7.297], [10.803, 10.56, 2.194], [3.3, 2.499, 2.419], [2.696, 0.466, 0.63], [5.001, 3.851, 0.231], [6.88, 1.521, 6.396], [4.787, 7.138, 0.957], [6.949, 3.818, 9.174], [8.641, 7.968, 9.601]], "Si": [[9.137, 10.739, 2.555], [9.973, 8.377, 10.385]], "Sn": [[6.991, 3.291, 7.24], [6.689, 6.969, 1.49], [7.77, 8.736, 4.324], [1.03, 8.992, 8.216], [3.926, 0.571, 2.363], [3.962, 0.066, 5.623], [0.741, 10.97, 0.458], [8.976, 0.609, 9.969], [7.175, 1.006, 4.347], [3.28, 8.52, 0.787], [7.94, 4.036, 2.559], [8.811, 5.508, 6.012], [3.149, 3.152, 7.867], [6.307, 2.493, 10.779], [4.265, 7.917, 3.845], [4.731, 5.088, 5.665], [1.283, 5.664, 9.947], [3.308, 0.07, 9.58], [10.929, 4.29, 3.949], [10.707, 3.389, 8.291], [4.398, 4.218, 2.448], [4.365, 5.738, 10.478], [4.177, 8.343, 7.299], [2.511, 2.599, 4.417]]}}, "structure_relaxed_by_dft": {"cubic_cell_side_angstrom": 10.988, "positions_angstrom": {"Ga": [[8.72, 8.069, 7.61], [9.912, 3.305, 0.147], [7.048, 10.649, 7.311], [1.837, 6.023, 2.278], [6.537, 8.095, 9.601], [1.347, 5.891, 6.618], [7.983, 5.353, 9.513], [9.978, 6.042, 1.361], [6.647, 10.472, 1.095], [0.005, 8.547, 2.323]], "O": [[2.153, 7.439, 7.28], [4.361, 3.503, 4.413], [10.477, 1.456, 0.174], [3.272, 1.824, 6.231], [0.264, 7.687, 9.604], [4.098, 1.809, 9.106], [8.678, 10.913, 8.116], [4.971, 7.267, 8.858], [6.18, 5.036, 2.24], [6.739, 2.678, 3.396], [8.922, 4.405, 4.278], [1.296, 2.414, 7.763], [5.194, 0.505, 4.131], [9.029, 0.991, 3.594], [8.336, 6.141, 2.23], [6.822, 4.786, 5.856], [2.746, 7.061, 10.322], [2.724, 4.682, 6.317], [9.349, 5.181, 10.684], [0.572, 2.613, 4.756], [6.775, 8.759, 0.395], [6.893, 0.787, 9.924], [3.16, 5.158, 1.203], [6.623, 6.248, 10.459], [7.278, 10.297, 2.915], [1.324, 9.042, 0.94], [10.841, 5.581, 5.55], [3.617, 9.088, 5.274], [2.616, 7.682, 2.639], [8.464, 0.004, 0.991], [1.35, 10.641, 9.476], [2.839, 9.862, 7.73], [9.795, 7.925, 0.908], [2.636, 0.531, 4.023], [9.062, 3.673, 6.979], [3.039, 4.734, 9.21], [10.154, 9.952, 10.289], [5.141, 10.35, 7.132], [9.378, 9.15, 3.282], [5.507, 0.958, 1.14], [4.956, 7.062, 5.952], [6.275, 7.766, 3.37], [10.031, 4.039, 2.01], [4.205, 5.908, 3.818], [4.267, 9.547, 10.303], [0.733, 5.921, 0.769], [1.79, 4.599, 3.479], [6.976, 8.78, 7.897], [8.423, 6.138, 7.873], [7.469, 10.236, 5.499], [8.412, 7.452, 5.682], [0.077, 6.772, 2.953], [9.216, 2.554, 9.354], [4.313, 9.552, 2.26], [0.385, 5.331, 8.109], [7.944, 3.03, 0.75], [10.392, 8.718, 7.136], [0.5, 3.751, 10.133], [4.978, 3.833, 7.282], [10.78, 10.56, 2.19], [3.273, 2.493, 2.411], [2.695, 0.457, 0.63], [4.977, 3.846, 0.233], [6.863, 1.512, 6.386], [4.764, 7.117, 0.979], [6.917, 3.808, 9.146], [8.607, 7.933, 9.576]], "Si": [[9.118, 10.731, 2.543], [9.941, 8.351, 10.356]], "Sn": [[6.969, 3.282, 7.217], [6.675, 6.937, 1.489], [7.757, 8.71, 4.312], [1.027, 8.969, 8.171], [3.908, 0.576, 2.368], [3.932, 0.059, 5.627], [0.738, 10.941, 0.448], [8.937, 0.609, 9.947], [7.149, 1.001, 4.346], [3.263, 8.501, 0.764], [7.908, 4.004, 2.548], [8.779, 5.482, 5.983], [3.148, 3.155, 7.853], [6.256, 2.471, 10.719], [4.257, 7.91, 3.795], [4.722, 5.082, 5.645], [1.272, 5.651, 9.911], [3.317, 0.08, 9.533], [10.888, 4.268, 3.935], [10.678, 3.364, 8.26], [4.381, 4.2, 2.433], [4.353, 5.729, 10.445], [4.186, 8.318, 7.289], [2.505, 2.603, 4.419]]}}, "run_times": ["melt and quench on the learned potential PET-MAD-S 1.6 (with VASP's single points, to correct its pressure), 6 runs (100 to 103 atoms): 2,053 to 8,340 s each on 16 vCPUs (AMD EPYC, Intel Xeon).", "r²SCAN+rVV10 relaxation in VASP, 6 runs (100 to 103 atoms): 629 to 7,007 s each on 16 vCPUs (AMD EPYC, Intel Xeon).", "r²SCAN response to a field in VASP, 4 runs (100 to 103 atoms): 2,694 to 4,441 s each on 16 vCPUs (AMD EPYC).", "r²SCAN+rVV10 force constants in VASP, 4 runs (100 to 103 atoms): 1,964 to 3,428 s each on 16 vCPUs (AMD EPYC).", "r²SCAN+rVV10 elastic constants in VASP, 6 runs (100 to 103 atoms): 2,024 to 3,026 s each on 16 vCPUs (AMD EPYC, Intel Xeon).", "HSE06 levels in VASP, 4 runs (100 to 103 atoms): 318 to 573 s each on 16 vCPUs (AMD EPYC, Intel Xeon).", "r²SCAN optical spectrum in VASP, 4 runs (100 to 103 atoms): 1,245 to 3,227 s each on 16 vCPUs (AMD EPYC, Intel Xeon)."]}